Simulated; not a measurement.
{"formula": "Cu2S", "space_group": "P2_1", "property": "relaxed structure and formation energy", "method": {"name": "r²SCAN", "program": "dft", "known_error": "On compounds other than oxides and halides in our tests, it missed measured formation enthalpies by 0.06 eV per atom and volumes by 1.6% on average. Its competing phases and elements may have used any of our builds. Put on one zero, their energies agreed within 0.13 meV per atom in nine of ten, but about one magnetic run in fifty ended in another state."}, "notes": ["A learned potential took the relaxation's first steps, and DFT finished it. No distortion of lower symmetry was looked for, except any that an order of spins or orbitals brings, so the crystal may be unstable against one.", "The hull is built from a list of measured and predicted phases of these elements, in the same method. Most of those were relaxed by a learned potential and then loosely by DFT, which in a few left the potential's cell as it was.", "In our tests the cohesive energies of 22 transition metals missed by 0.4 eV per atom on average, and a compound carries its elements' errors in proportion.", "A label such as Cu1 counts that element's sites, in the structure's order.", "The formation energy is relative to fcc Cu and orthorhombic S₈.", "r²SCAN puts Cu's and Ag's filled d levels too high, so such a compound's gap is typically 0.6 to 1.1 eV too narrow, and can close."], "caution": "Some of these results are doubtful; see the notes after them.", "values": {"formation_energy_eV_per_atom": -0.189, "energy_above_hull_meV_per_atom": 34, "cohesive_energy_eV_per_atom": 3.77, "band_gap_eV": 0.0, "states_at_fermi_level_per_eV_per_atom": 0.014, "unenhanced_sommerfeld_coefficient_mJ_per_K2_per_mol_of_atoms": 0.03, "density_g_per_cm3": 5.39, "volume_Å3_per_atom": 16.35, "magnetic_order": "none", "dimensions_of_bonding": 3, "is_polar": true, "nearest_neighbours_Å": {"Cu–S": 2.17}, "neighbours": {"Cu1": "2 S at 2.17 and 2.18 Å (166° apart) and 5 Cu (3 at 2.57, 1 at 2.65 and 1 at 2.83 Å)", "Cu2": "3 S (2 at 2.26 and 1 at 2.46 Å) and 5 Cu at 2.57 to 2.83 Å", "S": "5 Cu at 2.17 to 2.46 Å"}, "lowest_mixture_of_other_formulas": [{"formula": "Cu3S2", "space_group": "P-42_1m", "share_of_atoms": 0.833, "formation_energy_eV_per_atom": -0.267, "structure_is_by_analogy": true}, {"formula": "Cu", "share_of_atoms": 0.167}], "energy_above_that_mixture_meV_per_atom": 34}, "measured": ["Measured on Cu2S (phase not stated): band gap 1.21 eV.", "Measured on Cu2S (P21/c): band gap 1.2 eV (p-type).", "Measured on Cu2S (phase not stated): band gap 1.2 eV.", "Measured on Cu2S (phase not stated): cohesive energy 3.55 eV per atom (heats of formation).", "Measured on Cu2S (chalcocite, monoclinic, P21/c): density 5.6 g/cm³.", "Measured on Cu2S (chalcosite, P21/c): density 5.65 g/cm³.", "Measured on Cu2S (orthorhombic): density 5.6 g/cm³ (298 K).", "Measured on Cu2S (α): formation enthalpy -79.5 kJ/mol (298.15 K).", "Measured on Cu2S (chalcocite, P21/c): formation enthalpy -79.5 kJ/mol (298.15 K).", "Measured on Cu2S (P43212): volume 15.02 Å³/atom (diffraction)."], "structure": {"cell": {"a": 3.968, "b": 5.069, "c": 4.957, "beta": 100.2}, "sites": [["Cu", "2a", 0.0132, 0, 0.4613], ["Cu", "2a", 0.1097, 0.8574, 0.9832], ["S", "2a", 0.3111, 0.2188, 0.7975]], "relaxed_in": "r²SCAN", "before_relaxation": {"source": "a calculated one from the Alexandria database", "space_group": "P2_1", "cell": {"a": 4.014, "b": 5.134, "c": 5.037, "beta": 101.82}, "sites": [["Cu", "2a", 0.0162, 0, 0.4621], ["Cu", "2a", 0.1076, 0.8601, 0.9845], ["S", "2a", 0.3069, 0.22, 0.8034]]}}, "notes_on_the_results": {"notes": ["The states at the Fermi level are averaged over about 0.1 eV. The mesh of k-points doesn't resolve so few, so they and the Sommerfeld coefficient are only rough.", "Through its 2 S, Cu1 shares corners with 8 Cu (Cu–S–Cu 71 to 145°). Through its 3 S, Cu2 shares corners with 12 Cu (Cu–S–Cu 71 to 145°).", "Another structure of this formula, one from the Materials Project in space group P2_1/c, lies 15 meV per atom below the crystal. That structure has a formation energy of −0.204 eV per atom and 14.8 Å³ per atom, and is listed with 144 atoms in its primitive cell. On its own mesh of k-points, that structure's gap is 0.6 eV in r²SCAN (a full calculation, which looks between those k-points, may find it up to 1 eV narrower, or closed).", "Another structure of this formula, one from the Materials Project in space group P4_32_12, lies 9 meV per atom below the crystal.", "The relaxed crystal is itself among the listed phases, one built by analogy with a form of Ag₂S.", "No lower state came from starting with parallel spins.", "Any gap is under 0.05 eV, as the valence and conduction bands touch or nearly do."]}, "run_times": {"relaxation_and_ground_state": ["The learned potential PET-MAD, first guess at the structure, which DFT may not use (6 atoms): 24 s on 4 vCPUs (Intel Xeon).", "r²SCAN single point, 5 runs (6 atoms): from 15 s (90 k-points, spin-polarised) to 53 s (882 k-points) on 4 vCPUs (AMD EPYC), summing to 2.6 min.", "r²SCAN relaxation (6 atoms, 400 k-points, 7 steps): 15 s on 16 vCPUs (Intel Xeon).", "r²SCAN single point with band energies, 3 runs (6 atoms, 450 k-points): from 15 s (bands at 1,029 k-points) to 20 s (bands at 1,028 k-points) on 16 vCPUs (AMD EPYC), summing to 52 s.", "r²SCAN single point with band energies, 2 runs (6 atoms, 450 k-points): 14 s (bands at 25 k-points) and 14 s (bands at 20 k-points) on 4 vCPUs (AMD EPYC).", "Together these used 32 vCPU-minutes."]}}